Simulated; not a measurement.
{"series": "added Br (4/3 for each (1×1) cell), on bare (110) faces of the class: compound semiconductor", "what_changes": "the material, and with it the slab's cell and thickness", "about": "These values are gathered from the members' own records, and the series may have further members that aren't given here. A pair of members is compared in the methods that have both. The methods disagree on it if two put it in opposite orders, each by more than any stated margin, and it's otherwise too close to tell if one is within that margin. Signs are counted likewise. A percentage is null where the mean size is within the margin. Agreement between methods doesn't show that they're right.", "quantities": [{"quantity": "the mean energy of 1/2 Br₂(g) → Br(surface), in eV", "methods_and_checks": ["r²SCAN+rVV10, on the lowest structures that a search on learned potentials and DFT's relaxations found. A mean or a change counts from the starting surface. RPBE, rev-vdW-DF2 and HSE06 are single points on the r²SCAN+rVV10 structures and lattice, and of those only rev-vdW-DF2 has dispersion. The cell keeps the untreated lattice, so a modified layer can be strained. Energies have no zero-point, thermal or spin–orbit terms, and none is a barrier. Against measurements, r²SCAN+rVV10 overbound atoms on metals by a mean 12% of their bonds (28% for halogens), where RPBE erred by 5%, and its shifts of levels were off by 38%. Both missed our marks. No binding energy was checked on a semiconductor."], "members": [{"member": "bare GaAs(110), at 5.9 per nm²", "note": "Back bonds broken in the cell: 8. Added atoms that lie beneath a neighbour: 0. Atoms other than H, N, O, S and halogens that lie over 1.2 Å from the starting places that they best match: 2 As (up to 3.1 Å) and 2 Ga (up to 3.6 Å; 2 lifted by over 1.5 Å, and at most 1.7). New bonds among the surface's own atoms: 4 As–As and 2 As–Ga.", "r²SCAN+rVV10": -1.73, "RPBE": -1.2, "rev-vdW-DF2": -1.56, "HSE06": -1.46}, {"member": "bare InP(110), at 5.4 per nm²", "note": "Back bonds broken in the cell: 10. Added atoms that lie beneath a neighbour: 0. Atoms other than H, N, O, S and halogens that lie over 1.2 Å from the starting places that they best match: 3 In (up to 3.9 Å; 1 lifted by over 1.5 Å, and at most 2.2) and 3 P (up to 6.2 Å). New bonds among the surface's own atoms: 3 In–P, 5 P–P and 1 In–In.", "r²SCAN+rVV10": -1.81, "RPBE": -1.3, "rev-vdW-DF2": -1.63, "HSE06": -1.55}], "agreement": {"margin": 0.03, "all methods": {"on_each_member's_sign": {"agree": 2, "disagree": 0}, "on_each_pair's_order": {"agree": 1, "disagree": 0}}, "RPBE against r²SCAN+rVV10": {"on_each_member's_sign": {"agree": 2, "disagree": 0}, "on_each_pair's_order": {"agree": 1, "disagree": 0}, "mean_difference": 0.52, "mean_absolute_difference_as_percent_of_the_mean_size": 29.4, "mean_absolute_difference_in_changes_between_members_as_percent_of_their_mean_size": 25.0}, "rev-vdW-DF2 against r²SCAN+rVV10": {"on_each_member's_sign": {"agree": 2, "disagree": 0}, "on_each_pair's_order": {"agree": 1, "disagree": 0}, "mean_difference": 0.175, "mean_absolute_difference_as_percent_of_the_mean_size": 9.9, "mean_absolute_difference_in_changes_between_members_as_percent_of_their_mean_size": 12.5}, "HSE06 against r²SCAN+rVV10": {"on_each_member's_sign": {"agree": 2, "disagree": 0}, "on_each_pair's_order": {"agree": 1, "disagree": 0}, "mean_difference": 0.265, "mean_absolute_difference_as_percent_of_the_mean_size": 15.0, "mean_absolute_difference_in_changes_between_members_as_percent_of_their_mean_size": 12.5}}}, {"quantity": "the rise of the vacuum level over the slab's inside, in eV", "methods_and_checks": ["r²SCAN+rVV10, on the lowest structures that a search on learned potentials and DFT's relaxations found. A mean or a change counts from the starting surface. RPBE, rev-vdW-DF2 and HSE06 are single points on the r²SCAN+rVV10 structures and lattice, and of those only rev-vdW-DF2 has dispersion. The cell keeps the untreated lattice, so a modified layer can be strained. Energies have no zero-point, thermal or spin–orbit terms, and none is a barrier. Against measurements, r²SCAN+rVV10 overbound atoms on metals by a mean 12% of their bonds (28% for halogens), where RPBE erred by 5%, and its shifts of levels were off by 38%. Both missed our marks. No binding energy was checked on a semiconductor. A rebuilt layer's shift of levels depends on the structure that its search ended in, which all the methods share. In 76 such layers a second search moved it by a mean 22% (0.24 eV) in r²SCAN+rVV10, and by up to 2 eV, with a change of sign. It moved 78 plain overlayers' shifts by a mean 4%, and seven of those by 0.05 to 0.5 eV."], "members": [{"member": "bare GaAs(110), at 5.9 per nm²", "r²SCAN+rVV10": 1.12, "RPBE": 1.12, "rev-vdW-DF2": 1.09, "HSE06": 1.2}, {"member": "bare InP(110), at 5.4 per nm²", "r²SCAN+rVV10": 1.39, "RPBE": 1.36, "rev-vdW-DF2": 1.32, "HSE06": 1.48}], "agreement": {"margin": 0.03, "all methods": {"on_each_member's_sign": {"agree": 2, "disagree": 0}, "on_each_pair's_order": {"agree": 1, "disagree": 0}}, "RPBE against r²SCAN+rVV10": {"on_each_member's_sign": {"agree": 2, "disagree": 0}, "on_each_pair's_order": {"agree": 1, "disagree": 0}, "mean_difference": -0.015, "mean_absolute_difference_as_percent_of_the_mean_size": 1.2, "mean_absolute_difference_in_changes_between_members_as_percent_of_their_mean_size": 11.1}, "rev-vdW-DF2 against r²SCAN+rVV10": {"on_each_member's_sign": {"agree": 2, "disagree": 0}, "on_each_pair's_order": {"agree": 1, "disagree": 0}, "mean_difference": -0.05, "mean_absolute_difference_as_percent_of_the_mean_size": 4.0, "mean_absolute_difference_in_changes_between_members_as_percent_of_their_mean_size": 14.8}, "HSE06 against r²SCAN+rVV10": {"on_each_member's_sign": {"agree": 2, "disagree": 0}, "on_each_pair's_order": {"agree": 1, "disagree": 0}, "mean_difference": 0.085, "mean_absolute_difference_as_percent_of_the_mean_size": 6.8, "mean_absolute_difference_in_changes_between_members_as_percent_of_their_mean_size": 3.7}}}]}